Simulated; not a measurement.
{"formula": "EuRu4Sb12", "space_group": "Im-3", "property": "sound speeds, the Debye temperature, and rough estimates of the thermal conductivity", "method": {"name": "Christoffel's equation for sound, starting from the crystal as relaxed in r²SCAN+D4", "program": "dft", "run_in": "r²SCAN+D4", "by_quantity": ["Debye temperature, longitudinal speed of sound, transverse speed of sound: r²SCAN+D4, from the elastic constants"], "in_general": "The elastic constants, from strained cells in the ground state's own method, give the speeds and the Debye temperature. Cahill's model gives the conductivity of a glass, and Slack's formula a rough one for the crystal, with no scattering calculated and the anharmonicity guessed from Poisson's ratio. In our test on 51 measured crystals, with r²SCAN's elastic constants, Slack's was typically off by a factor of 2.6, either way. The ground state's own program gives the stresses. Our own scripts fit the elastic constants to them, and apply the published formulas."}, "structure": {"cell": {"a": 9.308}, "sites": [["Eu", "2a", 0, 0, 0], ["Ru", "8c", 0.25, 0.25, 0.25], ["Sb", "24g", 0, 0.158, 0.3422]], "relaxed_in": "r²SCAN+D4", "starting_structure": "a calculated one from the Materials Project"}, "values": {"longitudinal_sound_speed_of_a_polycrystal_in_km/s": 4.58, "shear_sound_speed_of_a_polycrystal_in_km/s": 2.51, "Debye_mean_of_the_sound_speeds_in_km/s": 2.78, "highest_sound_speed_in_any_direction_in_km/s": 4.91, "lowest_sound_speed_in_any_direction_in_km/s": 2.25, "acoustic_impedance_of_a_polycrystal_in_MRayl": 38.1, "Debye_temperature_from_the_elastic_constants_in_K": 288, "least_lattice_thermal_conductivity_at_300_K_by_Cahill's_model_in_W/(m_K)": 0.61, "lattice_thermal_conductivity_at_300_K_by_Slack's_formula_in_W/(m_K)": null}, "notes_on_the_results": {"notes": ["Sound, from the elastic constants by the DFT code's r²SCAN+D4: in a polycrystal 4.58 km/s lengthwise and 2.51 in shear, from a bulk modulus of 105 GPa, a shear modulus of 52.3 GPa and a density of 8.31 g/cm³. Its acoustic impedance is 38.1 MRayl.", "The three waves' speeds in km/s are 4.91, 2.25 and 2.25 along a. Over all directions they range from 2.25 to 4.91.", "Debye temperature: 288 K, from a mean speed of 2.78 km/s, which is over the single crystal's directions and weights the slowest waves most.", "Cahill's model gives 0.61 W/(m K) at 300 K for the conductivity that its lattice would have as a glass, which is roughly the least that it could have.", "In r²SCAN+D4 it is a metal, whose electrons carry and scatter heat, so Slack's estimate is left out.", "A scan of these strained cells with the program dftd4 found no sharp step in D4."]}, "run_times": {"this_calculation": ["r²SCAN+D4 relaxation in a fixed cell for the elastic constants, 3 runs (17 atoms, 9×9×9 k-mesh, spin-polarised): from 1.9 min (3 steps) to 25 min (5 steps) on 16 vCPUs (AMD EPYC), summing to 39 min.", "dftd4, D4 dispersion coefficients under strain (17 atoms): 2 s on 4 vCPUs (AMD EPYC).", "Together these used 10 vCPU-hours."]}}